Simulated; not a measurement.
{"formula": "BaCa6O(PO4)4", "space_group": "R-3m", "property": "quasiparticle band gap", "method": {"name": "G₀W₀ from r²SCAN, without phonons or spin–orbit coupling, but for the values that name the coupling", "program": "dft", "known_error": "In our tests on 11 crystals to which it gave over 7 eV, G₀W₀ from r²SCAN missed the measured band gap by 0.45 eV on average and by up to 0.9, and was too wide in all five oxides and too narrow in three of four fluorides."}, "notes": ["For the gap with spin–orbit coupling, each band edge is moved as the coupling moves it in r²SCAN.", "Excitons absorb light below this gap: by some tens of meV in a covalent semiconductor, by up to several tenths of an eV in an oxide, and by 1 to 4 eV where molecular ions or separate groups, such as NO₂⁻ or VO₄³⁻, hold them.", "The DFT code gives the quasiparticle levels, and our own scripts extrapolate them in plane waves and k-points and interpolate them onto a denser mesh of k-points.", "Coordinates of k are in the reciprocal axes of the conventional cell.", "The remaining notes are on the crystal's structure and ground state.", "A measured crystal that otherwise matches it is reported with a distortion to a lower symmetry, which the calculated one lacks."], "caution": "Some of these results are doubtful; see the notes after them.", "structure": {"cell": {"a": 7.094, "c": 25.054}, "sites": [["Ba", "3a", 0, 0, 0], ["Ca", "18h", 0.1553, 0.8447, 0.4361], ["P", "6c", 0, 0, 0.1334], ["P", "6c", 0, 0, 0.317], ["O", "3b", 0, 0, 0.5], ["O", "6c", 0, 0, 0.1951], ["O", "6c", 0, 0, 0.3792], ["O", "18h", 0.1174, 0.8826, 0.7048], ["O", "18h", 0.1187, 0.8813, 0.1146]], "relaxed_in": "r²SCAN", "starting_structure": "a measured one from the Crystallography Open Database"}, "values": {"band_gap_eV": 7.21, "gap_type": "indirect, but nearly direct", "valence_top_at": "zone-boundary point k = (0, 0.5, 1)", "conduction_bottom_at": "Γ", "least_direct_gap_eV": 7.22, "least_direct_gap_at": "Γ", "numerical_error_eV": 0.08, "quasiparticle_weight_at_valence_top": 0.78, "quasiparticle_weight_at_conduction_bottom": 0.87, "gap_between_the_same_states_in_r²SCAN_eV": 4.99, "gap_between_the_same_states_with_bare_exchange_eV": 14.6, "band_gap_with_spin_orbit_eV": 7.21, "gap_type_with_spin_orbit": "direct, or nearly so", "valence_top_with_spin_orbit_at": "Γ", "least_direct_gap_with_spin_orbit_eV": 7.21}, "ground_state": {"method": "r²SCAN", "program": "dft", "energy_above_hull_meV_per_atom": 0, "band_gap_eV": 4.99, "magnetic_order": "none"}, "notes_on_the_results": {"notes": ["Other k-points, in another valley or along a flat band, lie so near an edge in energy that whether the gap is direct is too close to tell.", "In r²SCAN the valence-band top is at Γ, where G₀W₀'s band is too near its own top to tell which is higher.", "On 16 k-points, with the screening and the empty bands cut off at 100 eV, G₀W₀'s gap is an unconverged 6.73 eV. Extrapolating the mesh, from 8 and 16 points, changes that by −0.01 eV. Extrapolating the basis, by runs with harder PAW files and cutoffs of up to 260 eV on a coarser mesh, and by a remainder that is fitted to higher cutoffs in small cells, changes it by +0.49 eV. The numerical error is about ±0.08 eV, mostly from the basis.", "Spin–orbit coupling changes r²SCAN's gap by under 0.02 eV.", "The remaining notes are on the crystal's structure and ground state.", "The crystal's relaxation began in space group C2/m with 28 atoms in the primitive cell, and ended within 0.03 Å of the higher symmetry of space group R-3m."]}, "run_times": {"this_property": ["G₀W₀@r²SCAN quasiparticle energies with their ground state, 3 runs (28 atoms): from 20 s (2×2×2 k-mesh, 923 bands, 100 eV screening cutoff) to 58 s (4 k-points, 1,848 bands, 165 eV screening cutoff) on 16 vCPUs (AMD EPYC), summing to 1.8 min.", "G₀W₀@r²SCAN quasiparticle energies with their ground state, 2 runs (28 atoms, 4 k-points): 31 s (923 bands, 100 eV screening cutoff) and 53 s (985 bands, 105 eV screening cutoff) on 4 vCPUs (AMD EPYC).", "G₀W₀@r²SCAN quasiparticle energies with their ground state (28 atoms, 4 k-points, 3,561 bands, 260 eV screening cutoff): 96 s on 60 vCPUs (Intel Xeon).", "r²SCAN single point with band energies (28 atoms, 30 k-points, bands at 3 k-points): 18 s on 4 vCPUs (AMD EPYC).", "r²SCAN+SOC single point with band energies (28 atoms, 30 k-points, with a search for the band edges over many further k-points): 48 s on 16 vCPUs (AMD EPYC).", "Together these used 2.4 vCPU-hours."]}}